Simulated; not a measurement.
{"formula": "BaCuF6", "space_group": "R-3m", "property": "phonon spectrum", "method": {"name": "harmonic phonons by finite displacements in r²SCAN", "program": "Our DFT code for the forces and phonopy 4.13 for the interpolation, with our own scripts for the force constants and sums", "known_error": "In our tests of r²SCAN, 11 of 136 crystals with a measured structure had an imaginary mode, and in 7 crystals whose lowest mode was at 20i to 73i cm⁻¹, VASP's lay within 9 cm⁻¹ of it."}, "notes": ["The force constants are from frozen waves at 4 distinct wavevectors, on a superlattice that is at least 10 Å across.", "The electrons are smeared by 0.15 eV, which weakens any anomaly that comes from the Fermi surface.", "The zone's boundary is listed only where a wave doubles the cell.", "The k-points can move a metal's low modes far: in our tests a denser mesh raised one by half in one metal, and made a large imaginary one real in another.", "The spectrum is that of this magnetic state, and weak moments that the real metal lacks could hide an instability.", "The dispersion's lines are in the reciprocal axes of the conventional cell, and run from Γ up to the wave that doubles the primitive cell. A point with * is interpolated, which is least sure for the lowest branches, and can make a real mode imaginary.", "A negative frequency is an imaginary one.", "Wavevectors q are in the reciprocal axes of the conventional cell.", "The remaining notes are on the crystal's structure and ground state.", "Without a U, r²SCAN can turn an insulating oxide or halide with moments into a metal.", "r²SCAN can give a metal moments that are too large, or that the real one lacks, and can choose the wrong order."], "caution": "Some of these results are doubtful; see the notes after them.", "values": {"has_imaginary_modes": true, "most_imaginary_frequency_cm-1": -175, "most_imaginary_at": "q = (0, 1/2, 1)", "highest_frequency_cm-1": 629, "optical_frequencies_at_gamma_cm-1": [45, 68, 68, 71, 88, 88, 205, 205, 209, 255, 255, 291, 292, 292, 309, 309, 326, 546, 580, 580, 601], "frequencies_at_zone_boundary_cm-1": {"q = (0, 1/2, 1)": [-175, 45, 49, 72, 75, 86, 96, 103, 122, 143, 214, 219, 219, 252, 263, 291, 305, 309, 315, 374, 443, 578, 592, 611], "q = (0, 0, 3/2)": [-103, -103, 43, 49, 49, 56, 63, 63, 142, 155, 155, 210, 227, 227, 255, 289, 289, 317, 317, 324, 491, 596, 596, 629], "q = (1/2, 0, 1/2)": [-38, -33, 60, 64, 70, 72, 80, 109, 133, 198, 216, 224, 229, 248, 262, 282, 302, 307, 318, 328, 473, 578, 586, 608]}, "dispersion_cm-1": {"(ζ, 0, 0)": {"ζ = 0": [0, 0, 0, 45, 68, 68, 71, 88, 88, 205, 205, 209, 255, 255, 291, 292, 292, 309, 309, 326, 546, 580, 580, 601], "ζ = 3/8*": [-45, -12, 45, 49, 67, 87, 98, 104, 122, 181, 211, 220, 223, 266, 269, 280, 303, 304, 321, 345, 474, 581, 587, 606], "ζ = 3/4*": [-86, -55, 46, 49, 59, 67, 88, 96, 113, 172, 214, 219, 223, 234, 272, 275, 293, 313, 317, 325, 475, 587, 601, 612], "ζ = 9/8*": [-95, -51, 16, 38, 53, 63, 82, 83, 112, 152, 203, 210, 227, 229, 270, 285, 290, 315, 317, 325, 493, 592, 593, 621], "ζ = 3/2": [-175, 45, 49, 72, 75, 86, 96, 103, 122, 143, 214, 219, 219, 252, 263, 291, 305, 309, 315, 374, 443, 578, 592, 611]}, "(ζ, ζ, 0)": {"ζ = 0": [0, 0, 0, 45, 68, 68, 71, 88, 88, 205, 205, 209, 255, 255, 291, 292, 292, 309, 309, 326, 546, 580, 580, 601], "ζ = 1/6*": [-35, 34, 47, 57, 69, 75, 91, 103, 104, 196, 200, 217, 243, 272, 272, 281, 294, 305, 318, 341, 487, 581, 592, 600], "ζ = 1/4*": [-69, 47, 56, 56, 80, 80, 97, 108, 118, 198, 204, 221, 253, 264, 266, 274, 286, 305, 323, 338, 454, 585, 589, 604], "ζ = 1/3*": [-108, 49, 53, 69, 85, 91, 99, 106, 110, 210, 211, 221, 229, 258, 272, 280, 291, 306, 322, 329, 437, 582, 598, 602], "ζ = 1/2": [-175, 45, 49, 72, 75, 86, 96, 103, 122, 143, 214, 219, 219, 252, 263, 291, 305, 309, 315, 374, 443, 578, 592, 611]}, "(0, 0, ζ)": {"ζ = 0": [0, 0, 0, 45, 68, 68, 71, 88, 88, 205, 205, 209, 255, 255, 291, 292, 292, 309, 309, 326, 546, 580, 580, 601], "ζ = 3/8*": [-6, -6, 32, 45, 56, 56, 76, 89, 89, 201, 201, 209, 245, 245, 288, 291, 291, 312, 312, 326, 535, 583, 583, 608], "ζ = 3/4*": [-32, -32, 13, 13, 44, 49, 88, 88, 98, 182, 182, 209, 232, 232, 278, 290, 290, 315, 315, 325, 515, 589, 589, 619], "ζ = 9/8*": [-85, -85, 33, 33, 44, 55, 77, 77, 127, 162, 162, 210, 227, 227, 264, 289, 289, 317, 317, 325, 497, 594, 594, 626], "ζ = 3/2": [-103, -103, 43, 49, 49, 56, 63, 63, 142, 155, 155, 210, 227, 227, 255, 289, 289, 317, 317, 324, 491, 596, 596, 629]}}, "density_of_states": {"bin_width_cm-1": 40, "percent_of_modes": [3, 15, 13, 3, 2, 13, 9, 14, 5, 0, 0, 3, 1, 0, 8, 4], "percent_imaginary": 5.7}, "mean_frequency_cm-1": null, "zero_point_energy_meV_per_atom": null, "vibrational_entropy_J_per_K_mol_atoms": null, "isochoric_heat_capacity_J_per_K_mol_atoms": null}, "structure": {"cell": {"a": 5.159, "c": 14.381}, "sites": [["Ba", "3a", 0, 0, 0], ["Cu", "3b", 0, 0, 0.5], ["F", "18h", 0.1642, 0.8358, 0.426]], "relaxed_in": "r²SCAN", "starting_structure": "a calculated one from the Alexandria database"}, "ground_state": {"method": "r²SCAN", "program": "our DFT code", "energy_above_hull_meV_per_atom": 37, "magnetic_order": "ferromagnetic", "kind_of_order_is_decided_in_this_method": false}, "notes_on_the_results": {"notes": ["The imaginary modes weren't calculated again with more k-points, although too few can make one where the bands are steep.", "There are imaginary modes at 3 of the 4 wavevectors that were calculated. The lowest calculated mode is 175i cm⁻¹ at q = (0, 1/2, 1). It has 100% of its kinetic energy on F, and moves the atoms mostly along c. F moves furthest. So in r²SCAN the crystal would distort at 0 K, but that functional can invent such a mode in a magnetic metal. In our test it gave a stable ferromagnet (hcp Co) a mode of about 250i cm⁻¹ in two codes, where PBEsol has a real one at 266 cm⁻¹.", "The sums over the modes don't count as values, since they need every mode to be real. With every imaginary mode, which is 5.7% of all, taken as a real one of the same size, the sums over the zone give a mean frequency of 243 cm⁻¹, a zero-point energy of 45.2 meV per atom, and at 298 K an entropy of 30.6 and a heat capacity of 21.5 J/(K·mol of atoms). The lowest gap in the spectrum runs from 374 to 434 cm⁻¹.", "It's calculated as a metal, without LO–TO splitting, so if the real crystal has a gap, the top of each band of modes may be too low.", "The forces are those of its calculated ferromagnetic order at 0 K.", "The remaining notes are on the crystal's structure and ground state.", "Another structure of this formula, one from Alexandria in space group R-3m too but with its atoms arranged differently, lies 26 meV per atom below the crystal.", "The magnetic order is undecided, since the lowest states are too close to rank with confidence.", "The Cu ions lie on a symmetry axis and, by a rough count from the net moment, may have their d level partly filled. Uniform strains that split it led to no clearly lower state, but no run started from a Jahn–Teller distortion that alternates from ion to ion. So r²SCAN could have missed a gap that needs such a distortion, or an order of the orbitals or charges."]}, "run_times": {"this_property": ["Our DFT code, r²SCAN single point (8 atoms, 800 k-points, spin-polarised): 91 s on 4 vCPUs (Intel Xeon).", "Our DFT code, r²SCAN single point, 27 runs (spin-polarised): from 35 s (8 atoms, 800 k-points) to 3.1 min (16 atoms, 400 k-points) on 16 vCPUs, summing to 40 min.", "phonopy, phonon spectrum and thermal properties from given force constants (8 atoms): 2 s on 4 vCPUs (Intel Xeon).", "phonopy, phonon density of states from given force constants (8 atoms): 2 s on 4 vCPUs (Intel Xeon).", "phonopy, phonon dispersion from given force constants (8 atoms): 1 s on 4 vCPUs (Intel Xeon).", "Together these used 11 vCPU-hours."]}}